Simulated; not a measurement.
{"formula": "Bi4O7", "space_group": "P-1", "property": "doping limits", "method": {"name": "r²SCAN supercells of the charged native defects, at one k-point, corrected for their size, and set against HSE06's band edges", "program": "VASP 6.6.1, with our DFT code for the band edges and the permittivity, and pydefect 0.10.1 for the correction", "known_error": "Where two crystals' limits differed by 0.75 eV or more, the one with the lower value had reached the higher measured carrier density in 26 of 26 p-type pairs, mostly against three oxides, and 36 of 47 n-type ones, and in wide gaps the limits can be too hopeful by 0.7 eV or more."}, "notes": ["A limit is the Fermi level at which the first of these native defects costs nothing, and says nothing of whether a dopant dissolves or is shallow.", "The remaining notes are on the crystal's structure and ground state.", "The gap in r²SCAN is typically 20 to 30% too narrow, by our tests."], "structure": {"cell": {"a": 6.768, "b": 7.008, "c": 7.817, "alpha": 72.69, "beta": 88.8, "gamma": 76.67}, "sites": [["Bi", "1a", 0, 0, 0], ["Bi", "1b", 0, 0, 0.5], ["Bi", "2i", 0.2631, 0.4889, 0.3807], ["Bi", "2i", 0.2739, 0.5193, 0.875], ["Bi", "2i", 0.4837, 0.0065, 0.7586], ["O", "2i", 0.1113, 0.9113, 0.7733], ["O", "2i", 0.1017, 0.6817, 0.535], ["O", "2i", 0.1063, 0.6836, 0.1304], ["O", "2i", 0.2861, 0.0463, 0.4372], ["O", "2i", 0.2844, 0.068, 0.0234], ["O", "2i", 0.4758, 0.3759, 0.6907], ["O", "2i", 0.4739, 0.3387, 0.132]], "relaxed_in": "r²SCAN", "starting_structure": "a measured one from the Crystallography Open Database"}, "values": {"host_band_gap_eV": 2.19, "p_type_limit_above_valence_band_eV": 0.66, "n_type_limit_below_conduction_band_eV": null, "growth_for_these_limits": "the one that needs the least gas"}, "ground_state": {"method": "r²SCAN", "program": "our DFT code", "energy_above_hull_meV_per_atom": 0, "magnetic_order": "none"}, "notes_on_the_results": {"notes": ["The limits are from vacancies of Bi and O; interstitial Bi and O; the antisites Bi on O and O on Bi. Of the sites of Bi and O, only three each were calculated. Net charges are in brackets, with any spin. The elements' usual charges are no guide here, so each is taken with its electrons paired at growing charges of both signs, up to one that is too great for it, and beyond 4 only as far as its ions' full charges lead. Unpaired electrons are tried where one of those states has a level for them. A listed state needn't be the defect's stable one anywhere in the gap, and at a high charge may include carriers that the host traps beside it. A defect that rebuilds its bonds in a way that wasn't calculated may cost less, which would make a limit too hopeful. The supercell has 66 atoms, and its images lie 10.2 Å apart. There, at one mean-value k-point, away from Γ, VASP relaxed 176 defect structures with PBEsol, and then, with r²SCAN, each defect's best at each charge that it held. A relaxation stops, often at its first step in the second functional, once it is predicted to gain under 4 meV more in the first or 8 meV in the second, and that gain is counted. One that runs out of steps may have up to 50 meV left. The size correction (after Kumagai and Oba) uses a static permittivity of 22 to 46 by axis.", "Aligned by the mean electrostatic potential, HSE06's valence-band top lies 0.46 eV below r²SCAN's, and its conduction-band bottom 0.23 eV above r²SCAN's, whose gap is 1.49 eV with the supercell's settings. These values leave out spin–orbit coupling, which narrows the ground state's gap by 0.04 eV. The chemical potentials are bounded by the crystal's competing phases, calculated in our DFT code with r²SCAN at 0 K, and by O₂ at 1000 K and 1 bar, with free energies from CODATA and the NIST-JANAF tables. Any lower form of its own formula is ignored.", "p-type limit: 0.66 eV, counted from the valence-band top into the gap. With the Fermi level there, the O vacancy (4+) costs nothing. This is with chemical potentials, counted from the elements at 0 K, of −2.72 eV for Bi and −0.32 eV for O, in equilibrium with solid Bi₂O₃ from the Materials Project. By these energies the crystal can't form from O₂ at 1000 K and 1 bar (−1.10 eV for O), so the growth that needs the least of that gas is taken, whether or not it is the best. For p-type doping it is usually the worst.", "In that growth, with the Fermi level at the valence-band top, the formation energies, in the order in which the donors would pin it, are −2.63 eV for the O vacancy (4+), −1.17 eV for the O vacancy (2+), −1.68 eV for interstitial O (4+), −2.05 eV for interstitial Bi (5+), −2.28 eV for Bi on O (7+), −0.52 eV for interstitial O (2+), −0.57 eV for interstitial Bi (3+), −0.80 eV for Bi on O (5+), −0.14 eV for the O vacancy (+, spin 1/2), −0.06 eV for Bi on O (4+, spin 1/2), 0.37 eV for O on Bi (3+), 0.56 eV for the Bi vacancy (3+), 0.67 eV for Bi on O (3+), 0.78 eV for interstitial Bi (2+, spin 1/2), 1.73 eV for Bi on O (2+, spin 1/2), 1.68 eV for interstitial Bi (+), 2.00 eV for the Bi vacancy (+), 2.01 eV for O on Bi (+) and 2.57 eV for Bi on O (+). Around the O vacancy (4+), one O atom nearby moves 1.6 Å, to lie between two empty sites, and then has 2 Bi at 2.05 to 2.38 Å.", "n-type limit: not settled, since the whole cell rearranged around the Bi vacancy (6−), one form of the O vacancy (4−), one form of O on Bi (5−), one form of O on Bi (7−) and O on Bi (8−), which might pin first. The structures that did settle put it at 0.60 eV or more, counted from the conduction-band bottom into the gap. With the Fermi level at that value, the O vacancy (4−) costs nothing. This is in the same growth.", "In that growth, with the Fermi level at the conduction-band bottom, the formation energies, in the order in which the acceptors would pin it, are −2.41 eV for the O vacancy (4−), −2.34 eV for interstitial O (4−), −2.79 eV for interstitial O (5−, spin 1/2), −0.98 eV for the O vacancy (2−), −2.29 eV for the Bi vacancy (5−), −1.33 eV for the O vacancy (3−, spin 1/2), −0.84 eV for interstitial O (2−), −1.83 eV for O on Bi (7−), −0.75 eV for the Bi vacancy (3−), −0.82 eV for O on Bi (5−), −0.13 eV for O on Bi (4−, spin 1/2), 0.11 eV for O on Bi (3−), 0.40 eV for interstitial Bi (3−), 0.53 eV for the Bi vacancy (2−, spin 1/2), 1.27 eV for Bi on O (3−), 0.91 eV for O on Bi (2−, spin 1/2), 1.68 eV for the Bi vacancy (−), 2.03 eV for interstitial Bi (−), 2.06 eV for O on Bi (−) and 2.94 eV for Bi on O (−). For a lower form of interstitial Bi (−), a lower form of interstitial Bi (3−) and a lower form of Bi on O (3−) there is only a rough estimate from PBEsol, by which each would pin the Fermi level later. Around the O vacancy (4−), its 2 nearest Bi (at first 2.13 Å away) move about 0.15 Å inwards.", "The Bi vacancy (2+), the O vacancy (3+), interstitial Bi (4+), interstitial O (3+), Bi on O (6+) and O on Bi (6−) are left out, since each doesn't hold that charge here, and takes electrons from the valence band or from distant atoms. Whether a defect holds a charge was tested only in PBEsol or r²SCAN, so a state that is left out might be held with the Fermi level between r²SCAN's band edge and HSE06's."]}, "run_times": {"this_property": ["Our DFT code, r²SCAN single point (22 atoms, 36 k-points): 19 s on 4 vCPUs (Intel Xeon Platinum 8488C).", "Our DFT code, HSE06 single point with band energies (22 atoms, 36 k-points, bands at 5 k-points): 4.5 min on 16 vCPUs (AMD EPYC).", "Our DFT code, r²SCAN single point with band energies (22 atoms, 60 k-points, bands at 4 k-points): 7 s on 16 vCPUs (AMD EPYC).", "Our DFT code, r²SCAN DFPT Γ-point phonons, permittivity and Born charges with their ground state (22 atoms, 48 k-points, 48-point k-mesh for the density and further k-points of its own for the field's response): 3.1 min on 16 vCPUs (AMD EPYC).", "pydefect, finite-size charge corrections, 215 runs: 2 to 3 s each on 4 vCPUs, summing to 7.9 min.", "Its runs, timed or not, include those on the perfect crystal, and any on an element, but not those behind its hull of competing phases."]}}